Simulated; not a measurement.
{"formula": "MgPd2", "space_group": "Pnma", "property": "shifts of the vibrations at Γ with pressure", "method": {"name": "harmonic modes at Γ, from force constants by perturbation theory in r²SCAN, in cells with 2% less and more volume, with the shape and atoms relaxed", "program": "The DFT code, with our own scripts for the modes and their slopes", "known_error": "In our only test on a metal, Sb, the slope was nearly twice the measured one, while in 14 insulators without moments, half of 62 measured slopes, all under 10 cm⁻¹ per GPa, were met within 0.4."}, "notes": ["A Grüneisen parameter is −d ln ν/d ln V, and a slope is that times the frequency over the bulk modulus, both at zero pressure and 0 K.", "In our tests, two codes' Grüneisen parameters differed by up to 0.15 for lines above 170 cm⁻¹, and mostly by up to 0.4 for those from 90 to 150, and none under 90 was compared. For a line near 90 cm⁻¹ that pressure softens fast, they were −5.9 and −4.4.", "In our tests on 20 non-magnetic metals in r²SCAN, 1.5 times the k-points along each axis changed the highest line's Grüneisen parameter by 3% or less in 18, and by 10 and 14% in the other two.", "The k-points can move a metal's low modes far: in our tests a denser mesh raised one by half in one metal, and made a large imaginary one real in another."], "caution": "Some of these results are doubtful; see the notes after them.", "structure": {"cell": {"a": 5.47, "b": 4.146, "c": 8.089}, "sites": [["Mg", "4c", 0.1664, 0.25, 0.0979], ["Pd", "4c", 0.0694, 0.25, 0.7643], ["Pd", "4c", 0.1571, 0.25, 0.4272]], "relaxed_in": "r²SCAN", "starting_structure": "a calculated one from the Materials Project"}, "values": {"highest_mode_slope_cm-1_per_GPa": 4.2, "highest_mode_gruneisen_parameter": 1.88, "least_gruneisen_parameter_of_modes_from_50_cm-1": 1.2, "modes": [{"frequency_cm-1": 54, "symmetry": "Ag", "allowed_in": "Raman", "gruneisen_parameter": 1.9, "slope_cm-1_per_GPa": 0.8, "kinetic_energy_and_motion": "Pd 96%"}, {"frequency_cm-1": 67, "symmetry": "B1u", "allowed_in": "infrared", "gruneisen_parameter": 1.6, "slope_cm-1_per_GPa": 0.8, "kinetic_energy_and_motion": "Pd 86%"}, {"frequency_cm-1": 82, "symmetry": "B3u", "allowed_in": "infrared", "gruneisen_parameter": 1.8, "slope_cm-1_per_GPa": 1.1, "kinetic_energy_and_motion": "Pd 96%"}, {"frequency_cm-1": 89, "symmetry": "Ag", "allowed_in": "Raman", "gruneisen_parameter": 1.6, "slope_cm-1_per_GPa": 1.1, "kinetic_energy_and_motion": "Pd 93%"}, {"frequency_cm-1": 99, "symmetry": "Au", "allowed_in": "neither Raman nor infrared", "gruneisen_parameter": 2.0, "slope_cm-1_per_GPa": 1.5, "kinetic_energy_and_motion": "Pd 94%"}, {"frequency_cm-1": 99, "symmetry": "B1g", "allowed_in": "Raman", "gruneisen_parameter": 1.9, "slope_cm-1_per_GPa": 1.5, "kinetic_energy_and_motion": "Pd 99%"}, {"frequency_cm-1": 100, "symmetry": "B2g", "allowed_in": "Raman", "gruneisen_parameter": 1.2, "slope_cm-1_per_GPa": 0.9, "kinetic_energy_and_motion": "Pd 89%"}, {"frequency_cm-1": 109, "symmetry": "B3u", "allowed_in": "infrared", "gruneisen_parameter": 2.1, "slope_cm-1_per_GPa": 1.8, "kinetic_energy_and_motion": "Pd 97%"}, {"frequency_cm-1": 121, "symmetry": "Ag", "allowed_in": "Raman", "gruneisen_parameter": 1.6, "slope_cm-1_per_GPa": 1.6, "kinetic_energy_and_motion": "Pd 96%"}, {"frequency_cm-1": 123, "symmetry": "B3g", "allowed_in": "Raman", "gruneisen_parameter": 1.7, "slope_cm-1_per_GPa": 1.7, "kinetic_energy_and_motion": "Pd 95%"}, {"frequency_cm-1": 127, "symmetry": "B1g", "allowed_in": "Raman", "gruneisen_parameter": 2.0, "slope_cm-1_per_GPa": 2.0, "kinetic_energy_and_motion": "Pd 87%"}, {"frequency_cm-1": 127, "symmetry": "B2g", "allowed_in": "Raman", "gruneisen_parameter": 1.8, "slope_cm-1_per_GPa": 1.8, "kinetic_energy_and_motion": "Pd 99%"}, {"frequency_cm-1": 128, "symmetry": "Au", "allowed_in": "neither Raman nor infrared", "gruneisen_parameter": 2.1, "slope_cm-1_per_GPa": 2.1, "kinetic_energy_and_motion": "Pd 100%"}, {"frequency_cm-1": 129, "symmetry": "B3g", "allowed_in": "Raman", "gruneisen_parameter": 2.3, "slope_cm-1_per_GPa": 2.3, "kinetic_energy_and_motion": "Pd 100%"}, {"frequency_cm-1": 141, "symmetry": "B2u", "allowed_in": "infrared", "gruneisen_parameter": 2.5, "slope_cm-1_per_GPa": 2.8, "kinetic_energy_and_motion": "Pd 99%"}, {"frequency_cm-1": 143, "symmetry": "B2g", "allowed_in": "Raman", "gruneisen_parameter": 2.2, "slope_cm-1_per_GPa": 2.5, "kinetic_energy_and_motion": "Pd 99%"}, {"frequency_cm-1": 147, "symmetry": "Ag", "allowed_in": "Raman", "gruneisen_parameter": 2.0, "slope_cm-1_per_GPa": 2.3, "kinetic_energy_and_motion": "Pd 92%"}, {"frequency_cm-1": 152, "symmetry": "B3u", "allowed_in": "infrared", "gruneisen_parameter": 2.1, "slope_cm-1_per_GPa": 2.5, "kinetic_energy_and_motion": "Pd 95%"}, {"frequency_cm-1": 159, "symmetry": "B1u", "allowed_in": "infrared", "gruneisen_parameter": 2.4, "slope_cm-1_per_GPa": 3.0, "kinetic_energy_and_motion": "Pd 100%"}, {"frequency_cm-1": 185, "symmetry": "B2g", "allowed_in": "Raman", "gruneisen_parameter": 2.44, "slope_cm-1_per_GPa": 3.6, "kinetic_energy_and_motion": "Pd 92%"}, {"frequency_cm-1": 189, "symmetry": "B1u", "allowed_in": "infrared", "gruneisen_parameter": 2.47, "slope_cm-1_per_GPa": 3.7, "kinetic_energy_and_motion": "Pd 96%"}, {"frequency_cm-1": 227, "symmetry": "B3u", "allowed_in": "infrared", "gruneisen_parameter": 1.98, "slope_cm-1_per_GPa": 3.5, "kinetic_energy_and_motion": "Mg 85%"}, {"frequency_cm-1": 229, "symmetry": "B1u", "allowed_in": "infrared", "gruneisen_parameter": 1.98, "slope_cm-1_per_GPa": 3.6, "kinetic_energy_and_motion": "Mg 85%, Pd 15%"}, {"frequency_cm-1": 254, "symmetry": "Ag", "allowed_in": "Raman", "gruneisen_parameter": 1.92, "slope_cm-1_per_GPa": 3.8, "kinetic_energy_and_motion": "Mg 87%"}, {"frequency_cm-1": 262, "symmetry": "B2g", "allowed_in": "Raman", "gruneisen_parameter": 1.87, "slope_cm-1_per_GPa": 3.9, "kinetic_energy_and_motion": "Mg 88%"}, {"frequency_cm-1": 264, "symmetry": "B2u", "allowed_in": "infrared", "gruneisen_parameter": 2.12, "slope_cm-1_per_GPa": 4.4, "kinetic_energy_and_motion": "Mg 89%"}, {"frequency_cm-1": 265, "symmetry": "Au", "allowed_in": "neither Raman nor infrared", "gruneisen_parameter": 2.04, "slope_cm-1_per_GPa": 4.3, "kinetic_energy_and_motion": "Mg 93%"}, {"frequency_cm-1": 275, "symmetry": "B2g", "allowed_in": "Raman", "gruneisen_parameter": 1.98, "slope_cm-1_per_GPa": 4.3, "kinetic_energy_and_motion": "Mg 92%"}, {"frequency_cm-1": 278, "symmetry": "Ag", "allowed_in": "Raman", "gruneisen_parameter": 2.0, "slope_cm-1_per_GPa": 4.4, "kinetic_energy_and_motion": "Mg 89%"}, {"frequency_cm-1": 282, "symmetry": "B1u", "allowed_in": "infrared", "gruneisen_parameter": 2.05, "slope_cm-1_per_GPa": 4.5, "kinetic_energy_and_motion": "Mg 87%"}, {"frequency_cm-1": 284, "symmetry": "B3u", "allowed_in": "infrared", "gruneisen_parameter": 2.01, "slope_cm-1_per_GPa": 4.5, "kinetic_energy_and_motion": "Mg 92%"}, {"frequency_cm-1": 285, "symmetry": "B1g", "allowed_in": "Raman", "gruneisen_parameter": 2.06, "slope_cm-1_per_GPa": 4.6, "kinetic_energy_and_motion": "Mg 86%"}, {"frequency_cm-1": 286, "symmetry": "B3g", "allowed_in": "Raman", "gruneisen_parameter": 1.88, "slope_cm-1_per_GPa": 4.2, "kinetic_energy_and_motion": "Mg 94%"}], "bulk_modulus_GPa": 127, "percent_change_of_axes_for_1_percent_of_volume": {"a": 0.36, "b": 0.25, "c": 0.39}}, "ground_state": {"method": "r²SCAN", "program": "dft", "energy_above_hull_meV_per_atom": 0, "magnetic_order": "none"}, "notes_on_the_results": {"notes": ["If it's really a metal, free electrons largely hide the infrared lines.", "A separate calculation of its harmonic spectrum, by frozen waves, found no imaginary mode at its own wavevectors."]}, "run_times": {"this_property": ["r²SCAN relaxation in a fixed cell, 6 runs (12 atoms, 490 k-points): from 9 s (1 step) to 20 s (3 steps) on 16 vCPUs (AMD EPYC), summing to 89 s.", "r²SCAN DFPT Γ-point phonons with their ground state, 3 runs (12 atoms, 490 k-points): 15 to 26 min each on 16 vCPUs, summing to 62 min.", "Together these used 17 vCPU-hours."]}}